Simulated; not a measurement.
{"formula": "Na2Co5Mo4O16Cl4", "space_group": "P-1", "property": "electric field gradients and quadrupole couplings", "method": {"name": "r²SCAN+U (U = 2.3 eV on Co and 2.7 eV on Mo)", "program": "dft", "known_error": "In our tests on 74 crystals, none a known magnet or with a U, 83 quadrupole couplings lay typically 10% from the measured ones, but small ones can be far off, and in four salts with nearly degenerate d orbitals Fe's Mössbauer splittings were mostly 1.6 to 3 times too large."}, "notes": ["The gradients are for atoms at rest. Vzz is the tensor's principal value of largest size. A coupling is the size of eQVzz/h, for the isotope's tabulated quadrupole moment Q (Stone, IAEA, INDC(NDS)-0833, 2021). A site's number counts its element's sites in the structure's order.", "The gradients are those of the magnetic state, whose order, uneven filling of the orbitals or slight distortion can give a site a gradient or an asymmetry that the structure's symmetry forbids. Where it makes a site's atoms differ, the largest is given. An NQR line leaves out the hyperfine field of that order, which would split it.", "The remaining notes are on the crystal's structure and ground state.", "The crystal's structure is within 0.1 Å of space group C2/m.", "In our tests on oxides, the gap in r²SCAN with a U missed measured ones by 0.5 eV on average, and was about as often too wide as too narrow.", "r²SCAN+U can choose the wrong magnetic order, or give one to a crystal that really has none.", "With a U, an order of the d orbitals can distort a crystal far more than it really does."], "caution": "Some of these results are doubtful; see the notes after them.", "structure": {"cell": {"a": 6.95, "b": 6.95, "c": 10.644, "alpha": 75.02, "beta": 75.2, "gamma": 79.4}, "sites": [["Na", "2i", 0.3269, 0.3288, 0.0097], ["Co", "1a", 0, 0, 0], ["Co", "2i", 0.0863, 0.4432, 0.6341], ["Co", "2i", 0.4435, 0.0855, 0.6343], ["Mo", "2i", 0.0397, 0.0408, 0.3085], ["Mo", "2i", 0.4462, 0.447, 0.3459], ["O", "2i", 0.057, 0.7361, 0.638], ["O", "2i", 0.0963, 0.0997, 0.1324], ["O", "2i", 0.1393, 0.1389, 0.6301], ["O", "2i", 0.1885, 0.5154, 0.4167], ["O", "2i", 0.264, 0.9438, 0.361], ["O", "2i", 0.3945, 0.3939, 0.6285], ["O", "2i", 0.4745, 0.476, 0.177], ["O", "2i", 0.4849, 0.8112, 0.5832], ["Cl", "2i", 0.029, 0.6398, 0.1246], ["Cl", "2i", 0.3602, 0.9687, 0.8755]], "relaxed_in": "r²SCAN+U (U = 2.3 eV on Co and 2.7 eV on Mo)", "starting_structure": "a calculated one from the Materials Project"}, "values": {"sites": {"Na": {"Vzz_1e21_V_per_m2": -1.07, "asymmetry": 0.23, "isotope": "23Na", "quadrupole_coupling_size_MHz": 2.7, "highest_NQR_line_MHz": 1.36}, "Co1": {"Vzz_1e21_V_per_m2": 8.42, "asymmetry": 0.59, "isotope": "59Co", "quadrupole_coupling_size_MHz": 85.5, "highest_NQR_line_MHz": 17.6}, "Co2": {"Vzz_1e21_V_per_m2": 9.19, "asymmetry": 0.18, "isotope": "59Co", "quadrupole_coupling_size_MHz": 93.3, "highest_NQR_line_MHz": 19.9}, "Co3": {"Vzz_1e21_V_per_m2": 9.18, "asymmetry": 0.18, "isotope": "59Co", "quadrupole_coupling_size_MHz": 93.2, "highest_NQR_line_MHz": 19.9}, "Mo1": {"Vzz_1e21_V_per_m2": -2.67, "asymmetry": 0.42, "isotope": "95Mo", "quadrupole_coupling_size_MHz": 1.42, "highest_NQR_line_MHz": 0.413}, "Mo2": {"Vzz_1e21_V_per_m2": -3.94, "asymmetry": 0.67, "isotope": "95Mo", "quadrupole_coupling_size_MHz": 2.1, "highest_NQR_line_MHz": 0.586}, "O1": {"Vzz_1e21_V_per_m2": 3.64, "asymmetry": 0.19, "isotope": "17O", "quadrupole_coupling_size_MHz": 2.25, "highest_NQR_line_MHz": 0.671}, "O2": {"Vzz_1e21_V_per_m2": 3.48, "asymmetry": 0.52, "isotope": "17O", "quadrupole_coupling_size_MHz": 2.15, "highest_NQR_line_MHz": 0.617}, "O3": {"Vzz_1e21_V_per_m2": 3.33, "asymmetry": 0.85, "isotope": "17O", "quadrupole_coupling_size_MHz": 2.06, "highest_NQR_line_MHz": 0.559}, "O4": {"Vzz_1e21_V_per_m2": 3.14, "asymmetry": 0.63, "isotope": "17O", "quadrupole_coupling_size_MHz": 1.95, "highest_NQR_line_MHz": 0.548}, "O5": {"Vzz_1e21_V_per_m2": 3.65, "asymmetry": 0.19, "isotope": "17O", "quadrupole_coupling_size_MHz": 2.26, "highest_NQR_line_MHz": 0.674}, "O6": {"Vzz_1e21_V_per_m2": -3.88, "asymmetry": 0.8, "isotope": "17O", "quadrupole_coupling_size_MHz": 2.4, "highest_NQR_line_MHz": 0.657}, "O7": {"Vzz_1e21_V_per_m2": 0.77, "asymmetry": 0.05, "isotope": "17O", "quadrupole_coupling_size_MHz": 0.475, "highest_NQR_line_MHz": 0.142}, "O8": {"Vzz_1e21_V_per_m2": 3.13, "asymmetry": 0.63, "isotope": "17O", "quadrupole_coupling_size_MHz": 1.94, "highest_NQR_line_MHz": 0.546}, "Cl1": {"Vzz_1e21_V_per_m2": 7.16, "asymmetry": 0.73, "Vzz_axis": "at 28° to its shortest bond (to Co)", "isotope": "35Cl", "quadrupole_coupling_size_MHz": 14.1, "highest_NQR_line_MHz": 7.67}, "Cl2": {"Vzz_1e21_V_per_m2": 7.25, "asymmetry": 0.8, "Vzz_axis": "at 27° to its shortest bond (to Co)", "isotope": "35Cl", "quadrupole_coupling_size_MHz": 14.3, "highest_NQR_line_MHz": 7.89}}}, "ground_state": {"method": "r²SCAN+U", "program": "dft", "energy_above_hull_meV_per_atom": 1, "magnetic_order": "ferrimagnetic", "kind_of_order_is_decided_in_this_method": false}, "notes_on_the_results": {"notes": ["By Löwdin's projections, Cl1's p orbital along the axis of Vzz holds 1.82 electrons, and the two across it 1.92 each on average; Cl2's p orbital along the axis of Vzz holds 1.82 electrons, and the two across it 1.92 each on average. These counts move charge from anions to cations, so they compare only between sites with like neighbours, and to about 0.03 electron. In our tests an imbalance of under 0.2 electron followed the gradient poorly.", "Where the asymmetry is near 1, Vzz's sign and axis say little.", "The remaining notes are on the crystal's structure and ground state.", "The crystal's relaxation began in space group C2/m with 31 atoms in the primitive cell, and didn't keep that symmetry.", "The magnetic order is undecided, since the lowest states are too close to rank with confidence.", "The gap depends on the order: in r²SCAN+U and on the same k-points, another state, with opposed spins and no net moment, has a gap that is 0.20 eV wider.", "The electrons with a U may settle in several states, and this is the lowest that a search found in this cell."]}, "run_times": {"this_property": ["r²SCAN+U single point with electric field gradients (31 atoms, 96 k-points, spin-polarised): 3.2 min on 16 vCPUs (AMD EPYC).", "r²SCAN+U single point (31 atoms, 96 k-points, spin-polarised): 3.1 min on 16 vCPUs (AMD EPYC).", "Together these used 1.7 vCPU-hours."]}}